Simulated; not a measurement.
{"formula": "Cu2WO4", "space_group": "P-1", "property": "electronic permittivity and Born charges", "method": {"name": "HSE06 perturbation theory, with the ions held, on the structure from r²SCAN", "program": "dft", "known_error": "In our tests of HSE06 on 19 crystals without moments, the electronic permittivity was typically 2% from the measured one, and at worst 35% too low."}, "notes": ["The indices and the reflectance, at normal incidence, hold well below the gap and above the vibrations, and the polarisability is by Clausius and Mossotti's relation. A single permittivity is a mean over directions, and the single index and the reflectance follow from the mean electronic permittivity. The principal indices are listed lowest first, and the birefringence is their spread.", "Tensors have x along a and y in the plane of a and b, and a Born tensor is that of the atom at its site's listed position, with a row for each direction of the field. An element's sites are numbered in the structure's order.", "The structure's stability wasn't tested in HSE06.", "The values leave out spin–orbit coupling.", "The remaining notes are on the crystal's structure and ground state.", "r²SCAN binds monovalent Cu in oxides too weakly against divalent Cu and the metal, by about 0.1 eV for each Cu atom in our test against measurement. So it makes Cu₂O unstable against CuO and Cu, though the real one is stable.", "r²SCAN puts Cu's and Ag's filled d levels too high, so such a compound's gap is typically 0.8 to 1.5 eV too narrow, and can close."], "caution": "Some of these results are doubtful; see the notes after them.", "structure": {"cell": {"a": 5.861, "b": 7.89, "c": 8.142, "alpha": 110.19, "beta": 95.1, "gamma": 93}, "sites": [["Cu", "1a", 0, 0, 0], ["Cu", "1b", 0, 0, 0.5], ["Cu", "2i", 0.1283, 0.3617, 0.0481], ["Cu", "2i", 0.143, 0.2423, 0.3368], ["Cu", "2i", 0.2193, 0.7041, 0.4013], ["W", "2i", 0.3475, 0.638, 0.7747], ["W", "2i", 0.4913, 0.072, 0.8201], ["O", "2i", 0.1341, 0.6645, 0.6025], ["O", "2i", 0.1389, 0.5415, 0.8754], ["O", "2i", 0.2493, 0.0652, 0.6696], ["O", "2i", 0.2801, 0.8215, 0.2472], ["O", "2i", 0.2921, 0.9226, 0.9488], ["O", "2i", 0.4196, 0.2871, 0.0086], ["O", "2i", 0.4342, 0.1735, 0.2867], ["O", "2i", 0.489, 0.4536, 0.658]], "relaxed_in": "r²SCAN", "starting_structure": "a calculated one from the Materials Project"}, "values": {"electronic_permittivity": 5.12, "refractive_index": 2.26, "principal_refractive_indices": [2.197, 2.27, 2.321], "birefringence": 0.124, "reflectance_below_the_gap": 0.15, "electronic_polarisability_Å3_per_formula_unit": 12.1, "electronic_permittivity_tensor": [[5.29, 0.06, -0.1], [0.06, 5.02, -0.21], [-0.1, -0.21, 5.06]], "born_charges_e": [{"site": "Cu1", "mean": 0.94, "tensor": [[1.57, -0.16, -0.13], [-0.09, 0.65, 0.12], [-0.04, 0.13, 0.59]]}, {"site": "Cu2", "mean": 1.15, "tensor": [[1.24, -0.43, -0.1], [-0.12, 1.0, -0.04], [-0.15, 0.02, 1.21]]}, {"site": "Cu3", "mean": 1.05, "tensor": [[1.13, 0.08, -0.12], [-0.03, 1.2, -0.34], [-0.03, -0.24, 0.82]]}, {"site": "Cu4", "mean": 0.99, "tensor": [[1.34, -0.08, -0.1], [-0.12, 0.81, 0.1], [-0.01, -0.01, 0.82]]}, {"site": "Cu5", "mean": 0.94, "tensor": [[0.88, 0.05, 0.08], [-0.33, 1.0, 0.19], [-0.12, 0.1, 0.95]]}, {"site": "W1", "mean": 5.79, "tensor": [[6.04, 0.31, 0.06], [0.18, 5.43, -0.5], [0.65, -0.35, 5.88]]}, {"site": "W2", "mean": 5.59, "tensor": [[5.44, -0.21, 0.31], [0.23, 5.63, 0.34], [-0.08, 0.39, 5.68]]}, {"site": "O1", "mean": -1.73, "tensor": [[-1.65, 0.39, -0.84], [0.69, -1.5, 0.75], [-0.96, 0.7, -2.05]]}, {"site": "O2", "mean": -1.9, "tensor": [[-2.2, -1.08, 0.69], [-0.91, -1.99, 0.97], [0.55, 0.9, -1.51]]}, {"site": "O3", "mean": -1.79, "tensor": [[-2.35, 0.64, -1.17], [0.21, -1.06, 0.06], [-1.14, 0.28, -1.96]]}, {"site": "O4", "mean": -1.65, "tensor": [[-2.19, -0.86, 0.57], [-1.06, -1.68, 0.26], [0.67, 0.2, -1.1]]}, {"site": "O5", "mean": -2.31, "tensor": [[-2.2, -0.1, -0.09], [-0.13, -2.28, 0.03], [-0.08, 0, -2.43]]}, {"site": "O6", "mean": -2.18, "tensor": [[-1.77, 0.29, -0.45], [0.08, -1.41, -0.58], [-0.25, -1.05, -3.37]]}, {"site": "O7", "mean": -2.09, "tensor": [[-1.89, -0.05, 0.51], [0.02, -3.17, -0.49], [0.13, -0.19, -1.21]]}, {"site": "O8", "mean": -1.74, "tensor": [[-1.98, 0.91, 0.67], [1.28, -1.81, -0.83], [0.75, -0.8, -1.42]]}]}, "ground_state": {"method": "r²SCAN", "program": "dft", "energy_above_hull_meV_per_atom": 54, "magnetic_order": "none"}, "notes_on_the_results": {"notes": ["Where the gap without exact exchange is narrow or closed, as it is here, HSE06's electronic permittivity can be far off.", "The remaining notes are on the crystal's structure and ground state.", "Learned potentials relaxed some other structures of this formula and put them higher, and DFT didn't calculate them, so one may still be lower."]}, "run_times": {"this_property": ["HSE06 single point (28 atoms, 36 k-points): 59 s on 16 vCPUs (AMD EPYC).", "HSE06 DFPT permittivity and Born charges with their ground state (28 atoms, 36 k-points): 38 min on 32 vCPUs (AMD EPYC).", "Together these used 21 vCPU-hours."]}}